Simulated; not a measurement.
{"formula": "Ga8As7N", "space_group": "F-43m", "property": "a calculation that gave no result", "of": {"calculation": "the study of a defect", "settings": {"put": "vacancy", "on": "As", "light": true}}, "method": {"name": "the study of a defect, for the crystal as relaxed in r²SCAN", "program": "dft"}, "caution": "The crystal's structure or ground state is in some doubt; see the notes after the results.", "structure": {"cell": {"a": 11.057}, "sites": [["Ga", "16e", 0.1259, 0.1259, 0.1259], ["Ga", "16e", 0.6107, 0.6107, 0.6107], ["As", "4a", 0, 0, 0], ["As", "24g", 0.501, 0.25, 0.25], ["N", "4b", 0.5, 0.5, 0.5]], "relaxed_in": "r²SCAN", "starting_structure": "an ordered model of a disordered alloy, made by putting other elements into a structure from the Materials Project or the Crystallography Open Database and relaxing it with the learned potential PET-OMat"}, "ground_state": {"method": "r²SCAN", "program": "dft", "energy_above_hull_meV_per_atom": 135, "magnetic_order": "none"}, "notes_on_the_results": {"notes": ["The crystal has no gap in HSE06, so its defects have no levels.", "The remaining notes are on the crystal's structure and ground state.", "The ground state's bands, in r²SCAN, touch or overlap only slightly, and that functional can close a real gap."]}, "run_times": {"this_calculation": ["r²SCAN single point, 2 runs (16 atoms): 7 s (3×3×3 k-mesh) and 34 s (7×7×7 k-mesh) on 4 vCPUs.", "HSE06 single point with band energies (16 atoms, 4×4×4 k-mesh, bands at 3 k-points): 2.0 min on 16 vCPUs (AMD EPYC).", "Together these used 35 vCPU-minutes."]}}